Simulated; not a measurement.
{"title": "A matched pair for the selective deposition of Ru: Ru(tmm)(CO)₃, with aniline as the inhibitor, on Ru(0001) and on Al₂O₃", "precursor": "Ru(tmm)(CO)₃ [tricarbonyl(trimethylenemethane)ruthenium]", "inhibitor": "aniline", "co-reactant": "H₂ [hydrogen]", "series": ["Selective deposition: each precursor, after aniline, on two surfaces. The first is bare Ru(0001), and the second is amorphous Al₂O₃ with 7.2 OH per nm²", "Selective deposition: Ru(tmm)(CO)₃ [tricarbonyl(trimethylenemethane)ruthenium], after each inhibitor, on two surfaces. The first is bare Ru(0001), and the second is amorphous Al₂O₃ with 7.2 OH per nm²", "Selective deposition: Ru(tmm)(CO)₃ [tricarbonyl(trimethylenemethane)ruthenium], after aniline, on two surfaces. The first is bare Ru(0001), and the second is each member in turn"], "method": "Plane-wave PAW DFT, on periodic slabs. Learned potentials quenched any glass and proposed the poses and paths, and r²SCAN+rVV10 refined the lowest, so it gives the structures, bond lengths and charges. The other functionals' energies are single points on those structures, with hybrids only where the slab has a gap. A lower pose or path may exist, and only a few sorts of first reaction were searched. On a layer those were up to three sorts at what is left of the surface, and one attack on the inhibitor.", "known_errors": "Such calculations failed our test of whether they predict a measured selectivity. A kinetic rule, which we fixed beforehand, turned their energies into a call of growth on one surface, on the other, or with no selectivity. It was right for 22 of 50 published cases (44%), where always saying “no selectivity” is right for 25. Of the 25 selective cases it got 6 and had 3 backwards, and it called 9 of the other 25 selective. Where all the functionals agreed it was right for 19 of 38. On 24 further cases it got 11, as does that same guess. This tests the slabs, the energies and that rule together, and says nothing of any one energy's accuracy. The simpler comparisons of rates that are given here weren't tested themselves, and neither they nor the methods' agreement should be read as a forecast of whether or where a film grows. Each surface is one small, ideal patch, which is taken to stay as it is. A rate is that of the most reactive site that was found, however scarce, so a face with few such sites can seem as reactive as one with many. Steps, grain boundaries, dirt, later reactions, the precursor's decomposition in the gas and the growth of nuclei are left out, so a ratio of first steps' rates isn't a film's selectivity. This method's transition states missed our check against measurements: r²SCAN+rVV10 put 18 of 19, mostly of small molecules on silicon and metals, lower against the gas than experiments do, and was off by 0.38 eV on average (76% of their mean size, or 3.7 decades in a rate at 250 °C), and rev-vdW-DF2 by 0.30 eV (59%). A second check judged r²SCAN+rVV10's mean errors by pass marks that we fixed beforehand. Its measurements are mostly of small molecules, and its desorptions mostly of weakly bound ones, near 200 K. The 55 free-energy barriers to desorption from metals were 22% off, mostly too high, which passes, but is no better than guessing one value for all (rev-vdW-DF2 was 30% off, mostly too low, and misses). Without Au and Ag r²SCAN+rVV10's error is 32%, which would miss. The 31 on bare oxides and graphite were 18% off, which passes (rev-vdW-DF2 was 29% off, and misses). The 20 prefactors of desorption were 1.5 decades off, mostly too high, which only just passes, but is no better than guessing one value for all. The 16 free-energy barriers to a first reaction on metals were 26% off, mostly too low, which misses (rev-vdW-DF2 was 26% off, mostly too low, and misses). The 14 free-energy barriers to a layer's decomposition on metals were 51% off, mostly too high, which misses, and is no better than guessing one value for all (rev-vdW-DF2 was 50% off, and misses). The worst was four times too high, in a perfect layer that left its fragments no free site, and 3 more layers gave no value. The 10 chances that a precursor reacts at a collision were 4.2 decades off, too high in 8, which misses, and is no better than guessing one value for all (rev-vdW-DF2 was 4.0 decades off, too high in 8, and misses). About half of those references are our estimates from the dose that saturates a face, whereas the calculation is for its best site. The 12 chances that H₂ or CH₄ reacts at a collision with a metal were 1.6 decades off, too high in 12, which passes (rev-vdW-DF2 was 1.0 decades off, too high in 10, and passes). The 43 full layers' densities were 27% off, which misses. On metals the outcome was right for 42 of 43 molecules that react on heating, and 18 of 27 that leave whole, which misses. Another 5 of its slowest cases hadn't ended. No rate was checked for a precursor of Mo, Ru or Hf, on a native oxide, or for any precursor on a layer. The Al₂O₃ slab isn't in its lowest form. The values here count from the slab as it was prepared, unless they say otherwise.", "definitions": "Energies are electronic ones, in eV, with no zero-point term. A binding energy, a top and a reaction energy count from the surface and the molecule apart, and are negative where they lie lower. A reaction's top is its highest saddle, or what stands in for one, and its products may lie higher still. Its barrier is that top above the whole molecule's bound state, as it's given. No barrier was searched between that state and the gas or a path's start, so the desorption barrier is taken as the binding's size. A reaction's values are those of the site where its path was followed, and its product may lie lower at another. A table of the fastest reaction's rates takes each method's own fastest at each temperature. But on a layer each reaction's way in from the gas was followed too, and gives the top where it's the harder step. A layer's loss counts from the intact layer, with any co-reactant apart. It's that of one of the better-held molecules, so a weaker one may go sooner, and the last ones later. A method that has no value for it is given r²SCAN+rVV10's in the fates. Those and the uptakes are a freshly dosed layer's, before any co-reactant. A star marks what is bound to the surface, and ·H a molecule or ligand that has taken up a hydrogen.", "rates": {"about": "Rates are by transition-state theory, from each named method's energies on r²SCAN+rVV10's structures, with a value for each temperature. The spread is the range of the methods' logarithms. rev-vdW-DF2 and optB88-vdW are close kin, so their agreement shows little. Gases are ideal, with their translation, rigid rotation, symmetry number and spin. Calculated vibrations are r²SCAN+rVV10's harmonic ones, of the whole molecule and of the surface's light atoms that it engages. A small imaginary one counts as real, and any under 50 cm⁻¹ is raised to that. Estimated vibrations come from a rule of ours, which turns a gas's rigid motions into soft vibrations and is fitted to calculated ones, so their prefactors are only typical ones. On 919 calculated states, most of them outside that fit, it misses the free energy's thermal part by 12% on average (about 13-fold in a rate at 280 °C), and by far more with bulky ligands, so it's shifted to match a like calculated state where there is one. For a bulky precursor that is bonded or reacting on an insulator's layer, that shift instead comes from fits of ours to how tightly its structure is held, made on about 4,000 calculated states. With each face left out in turn, they miss those states' thermal part by 5% on average (about threefold in a rate at 250 °C). They're less sure in the most crowded states, and at a top that is no saddle. On a conductor's layer the same fits are used, and are less sure, since they were made on insulators. They're corrected there by half of their mean miss on the clean face, for that precursor or else for others. Every site is taken to cover 0.2 nm², to match the calculated one, to ignore its neighbours and to trap each molecule that strikes it while it's empty. Desorption follows from that by detailed balance. “At once” marks a constant over kT/h, about 10¹³ s⁻¹, where this theory fails and no spread is given. A reaction's rate is how fast an unreacted site is converted for good, if that were its only reaction. A product can fall back until its by-product leaves, or until a further step uses it up, which is assumed to take a second. Only the time that a site spends unreacted is counted, so a rate can exceed that step's. A layer's group that leaves as a molecule counts as lost only once it's in the gas. An H atom that splits off an arriving molecule on a metal is assumed not to return. The rate includes the wait for a molecule, so it can't exceed the collisions, and methods that all reach that limit may still differ on the barrier. Tunnelling, other conformers and a weakly bound molecule's free gliding are left out, so the spread isn't the whole error. These are single steps on an ideal face, and not rates of growth.", "celsius": [150, 250, 350], "pressures_Pa": {"precursor": 10, "inhibitor": 100, "co-reactant": 100}}, "surfaces": {"Ru(0001)": {"is": "bare Ru(0001)", "work_function_eV": {"r²SCAN+rVV10": 5.15}}, "Al₂O₃": {"is": "amorphous Al₂O₃ with 7.2 OH per nm²", "note": "This is one patch of 1.1 nm² of one glass, whose sites differ from each other and from other patches'.", "slab's_band_edges_from_the_vacuum_eV": {"r²SCAN+rVV10": {"highest_filled": -6.72, "lowest_empty": -2.14}, "HSE06-D3(BJ)": {"lowest_empty": -1.92}}}}, "precursor_on_the_clean_surfaces": {"Ru(0001)": {"cell": "1.01 nm², 64 atoms before the gas, 3×3 k-points and 540 eV", "doubts": ["Some of these results are doubtful; see the notes after them."], "whole_molecule": {"held_by": "10 bonds between its C and the face's Ru, 3 bonds between its Ru and the face's Ru and 1 bond between its O and the face's Ru", "shortest_distances_Å": {"its C to the face's Ru": 2.0, "its Ru to the face's Ru": 2.66, "its O to the face's Ru": 2.19}, "its_most_stretched_bond": "Ru–C, by 61%", "bader_charge_of_the_bound_molecule_e": -1.39, "binding_energy_eV": {"r²SCAN+rVV10": -4.17, "rev-vdW-DF2": -3.54, "optB88-vdW": -3.2, "spread": "0.97 eV (23%)"}, "vibrations": "calculated", "desorption": {"log10_prefactor_per_second_at_250_C": 18.9, "log10_rate_constant_per_second": {"r²SCAN+rVV10": [-32.3, -22.5, -15.8], "rev-vdW-DF2": [-24.7, -16.3, -10.7], "optB88-vdW": [-20.7, -13.1, -8.0], "spread": [11.6, 9.4, 7.8]}}}, "fastest_reaction_by_r²SCAN+rVV10_at_250_C": {"equation": "Ru(tmm)(CO)₃ → C₇H₅O₃Ru* + H*, by C–H scission", "doubts": ["Its top is the highest structure on the lowest way through all that DFT's search calculated, and may be no true saddle.", "Some of these results are doubtful; see the notes after them."], "sort": "scission of one of its C–H bonds", "lengths_at_its_top_Å": {"C–H, parting": 1.57}, "bader_charge_of_the_gas's_atoms_at_its_end_e": -1.74, "vibrations": "calculated", "log10_prefactor_per_second_at_250_C": 13.1, "notes_on_the_results": {"doubts": ["An approximate top stands in for its transition state, so its rate is rough."]}}, "other_reactions": [{"equation": "Ru(tmm)(CO)₃ → Ru(tmm)(CO)₂* + CO*", "doubts": ["Some of these results are doubtful; see the notes after them."], "notes_on_the_results": {"doubts": ["At 250 °C its product mostly falls back.", "Its top has no imaginary vibration among the atoms that were moved, so it's very flat, or needs more of the face to move.", "Its reaction energy is that of a lower form of the product, to which no way was calculated."]}}], "notes_on_the_results": {"doubts": ["The bound molecule has a bond far longer than in the gas (Ru–C, by 61%), so it's only loosely called whole. Its binding, and the barriers that count from it, are those of a molecule that has already opened or partly come apart."]}}, "Al₂O₃": {"cell": "1.11 nm², 111 atoms before the gas, 1×1 k-points and 540 eV", "whole_molecule": {"held_by": "1 bond between its O and the face's Al", "shortest_distances_Å": {"its O to the face's Al": 2.36}, "bader_charge_of_the_bound_molecule_e": 0.01, "binding_energy_eV": {"r²SCAN+rVV10": -0.78, "rev-vdW-DF2": -0.67, "optB88-vdW": -0.9, "HSE06-D3(BJ)": -0.84, "ωB97M-V": -0.81, "spread": "0.23 eV (29%)"}, "vibrations": "calculated", "desorption": {"log10_prefactor_per_second_at_250_C": 17.4, "log10_rate_constant_per_second": {"r²SCAN+rVV10": [9.4, 11.0, 12.0], "rev-vdW-DF2": [10.7, 12.0, 12.9], "optB88-vdW": [8.0, 9.8, 11.0], "HSE06-D3(BJ)": [8.8, 10.4], "ωB97M-V": [9.1, 10.7, 11.8]}}}, "fastest_reaction_by_r²SCAN+rVV10_at_250_C": {"equation": "O–H* + Ru(tmm)(CO)₃ → O–Ru(CO)₃(tmm·H)* (one of its paths)", "sort": "addition of the face's O–H to its tmm ligand and its Ru", "lengths_at_its_top_Å": {"O–H, parting": 1.19, "H–C, forming": 1.5, "Ru–O, forming": 2.18}, "bader_charge_of_the_gas's_atoms_at_its_end_e": 0.59, "vibrations": "calculated", "log10_prefactor_per_second_at_250_C": 11.8, "notes_on_the_results": {"doubts": ["A neighbouring proton served, and at the path's end its group hasn't got the reacting group's own in return."]}}, "other_reactions": [{"equation": "O–H* + Ru(tmm)(CO)₃ → O–Ru(CO)₃(tmm·H)* (one of its paths)", "doubts": ["Some of these results are doubtful; see the notes after them."], "notes_on_the_results": {"doubts": ["At 250 °C its product mostly falls back.", "A path with a saddle 0.27 eV lower was passed over, for its poorer product or its other stages.", "Its reaction energy is that of a lower form of the product, to which no way was calculated."]}}, {"equation": "Ru(tmm)(CO)₃ → Ru(tmm)(CO)₂* + CO", "r²SCAN+rVV10": {"reaction_energy_with_the_by_product_in_the_gas_eV": 0.58}, "notes_on_the_results": {"doubts": ["A path with a saddle 0.58 eV lower was passed over, for its poorer product or its other stages."]}}]}}, "inhibitor_on_the_clean_surfaces": {"Ru(0001)": {"cell": "1.01 nm², 64 atoms before the gas, 3×3 k-points and 510 eV", "whole_molecule": {"held_by": "3 bonds between its C and the face's Ru and 1 bond between its N and the face's Ru", "shortest_distances_Å": {"its C to the face's Ru": 2.15, "its N to the face's Ru": 2.21}, "its_most_stretched_bond": "C–C, by 4%", "bader_charge_of_the_bound_molecule_e": -0.29, "binding_energy_eV": {"r²SCAN+rVV10": -3.48, "rev-vdW-DF2": -3.03, "optB88-vdW": -2.75, "spread": "0.73 eV (21%)"}, "vibrations": "calculated", "desorption": {"log10_prefactor_per_second_at_250_C": 19.0, "log10_rate_constant_per_second": {"r²SCAN+rVV10": [-22.2, -14.3, -8.9], "rev-vdW-DF2": [-16.8, -10.0, -5.3], "optB88-vdW": [-13.5, -7.2, -3.0], "spread": [8.7, 7.1, 5.9]}}}, "fastest_reaction_by_r²SCAN+rVV10_at_250_C": {"equation": "aniline → NHPh* + H*, by N–H scission", "doubts": ["Some of these results are doubtful; see the notes after them."], "sort": "scission of its N–H bond", "lengths_at_its_top_Å": {"N–H, parting": 1.45}, "bader_charge_of_the_gas's_atoms_at_its_end_e": -1.01, "reaction_energy_eV": {"r²SCAN+rVV10": -3.47, "rev-vdW-DF2": -3.03, "optB88-vdW": -2.73, "spread": "0.74 eV (21%)"}, "vibrations": "calculated and estimated", "log10_prefactor_per_second_at_250_C": 13.3, "notes_on_the_results": {"doubts": ["By r²SCAN+rVV10 at 250 °C its H could return within a second, so its rate holds only if that H is carried off.", "Its reaction energy is that of a lower form of the product, to which no way was calculated."]}}, "other_reactions": [{"equation": "aniline → C₆H₆N* + H*, by C–H scission", "r²SCAN+rVV10": {"reaction_energy_eV": -3.14}}]}, "Al₂O₃": {"cell": "1.11 nm², 111 atoms before the gas, 1×1 k-points and 540 eV", "whole_molecule": {"held_by": "1 bond between its N and the face's Al", "shortest_distances_Å": {"its N to the face's Al": 2.1}, "its_most_stretched_bond": "N–C, by 3%", "bader_charge_of_the_bound_molecule_e": 0.04, "binding_energy_eV": {"r²SCAN+rVV10": -1.44, "rev-vdW-DF2": -1.32, "optB88-vdW": -1.52, "HSE06-D3(BJ)": -1.51, "ωB97M-V": -1.55, "spread": "0.23 eV (16%)"}, "vibrations": "calculated", "desorption": {"log10_prefactor_per_second_at_250_C": 18.0, "log10_rate_constant_per_second": {"r²SCAN+rVV10": [2.4, 5.4, 7.4], "rev-vdW-DF2": [3.9, 6.6, 8.4], "optB88-vdW": [1.5, 4.7, 6.8], "HSE06-D3(BJ)": [1.7, 4.8, 6.9], "ωB97M-V": [4.5, 6.6]}}}, "fastest_reaction_by_r²SCAN+rVV10_at_250_C": {"equation": "OH* + aniline → NHPh* + H₂O", "sort": "condensation of its N–H with the face's O–H group", "lengths_at_its_top_Å": {"N–H, parting": 1.31, "H–O, forming": 1.21, "Al–N, forming": 1.96}, "reaction_energy_with_the_by_product_in_the_gas_eV": {"r²SCAN+rVV10": 0.28, "rev-vdW-DF2": 0.31, "optB88-vdW": 0.21, "HSE06-D3(BJ)": 0.16, "ωB97M-V": 0.24, "spread": "0.15 eV (54%)"}, "the_same_with_the_product_settled_to_a_lower_form_which_the_rates_do_not_use_eV": {"r²SCAN+rVV10": 0.14, "rev-vdW-DF2": 0.18, "optB88-vdW": 0.05, "HSE06-D3(BJ)": -0.06, "ωB97M-V": 0.05, "spread": "0.24 eV (171%)"}, "desorption_barrier_of_the_by_product_eV": {"r²SCAN+rVV10": 0.61, "rev-vdW-DF2": 0.57, "optB88-vdW": 0.6, "HSE06-D3(BJ)": 0.6, "ωB97M-V": 0.57, "spread": "0.04 eV (7%)"}, "vibrations": "calculated", "log10_prefactor_per_second_at_250_C": 12.6}, "other_reactions": [{"equation": "aniline → NHPh* + H*, by N–H scission", "r²SCAN+rVV10": {"reaction_energy_eV": -0.71}, "notes_on_the_results": {"doubts": ["At 250 °C its product mostly falls back."]}}]}}, "inhibitor_layers": {"Ru(0001)": {"form": "a layer of C₆H₆N from aniline, held by N–Ru and C–Ru bonds (aniline → C₆H₆N* + ½ H₂)", "molecules_in_the_cell": 3, "molecules_per_nm2": 1.9, "height_Å": 2.6, "bonds_to_the_face": {"N–Ru": {"for_each_molecule": 1.0, "mean_Å": 2.14}, "C–Ru": {"for_each_molecule": 4.7, "mean_Å": 2.28}}, "share_of_the_face_hidden_from_above": 0.74, "widest_opening_from_above_Å": 3.6, "widest_opening_with_one_missing_Å": 6.8, "energy_of_adding_the_first_eV": {"r²SCAN+rVV10": -2.85, "rev-vdW-DF2": -2.47, "optB88-vdW": -2.26, "spread": "0.59 eV (21%)"}, "loss_by_H₂": {"equation": "C₆H₆N* + H₂ → aniline + H*", "doubts": ["Some of these results are doubtful; see the notes after them."], "note": "In r²SCAN+rVV10 its top is crossed far faster than this, and the rate is set by the escape of what leaves.", "reaction_energy_with_the_by_product_adsorbed_eV": {"rev-vdW-DF2": -0.86, "optB88-vdW": -0.77}, "reaction_energy_with_the_by_product_in_the_gas_eV": {"r²SCAN+rVV10": 1.84, "rev-vdW-DF2": 1.58, "optB88-vdW": 1.45, "spread": "0.39 eV (21%)"}, "vibrations": "calculated", "log10_rate_per_molecule_per_second": {"r²SCAN+rVV10": [-14.5, -9.3, -6.3], "rev-vdW-DF2": [-10.7, -6.8, -4.2], "optB88-vdW": [-9.2, -5.6, -3.2], "spread": [5.3, 3.7, 3.1]}, "notes_on_the_results": {"doubts": ["The layer is crowded, in that its weakest molecule gains 0.5 eV less than a lone one in r²SCAN+rVV10. Any one molecule's loss can relieve that, so a fast loss may only thin the layer."]}}}, "Al₂O₃": {"form": "a layer of C₆H₆N from aniline, held by N–Al bonds, in place of some of the face's OH (aniline + OH* → C₆H₆N* + H₂O)", "molecules_in_the_cell": 5, "molecules_per_nm2": 4.5, "height_Å": 4.5, "bonds_to_the_face": {"N–Al": {"for_each_molecule": 1.4, "mean_Å": 1.93}}, "hydrogen_bonds": {"the face's O–H to its N": {"for_each_molecule": 0.4, "mean_Å": 2.1}}, "share_of_the_face_hidden_from_above": 0.94, "widest_opening_from_above_Å": 1.5, "widest_opening_with_one_missing_Å": 2.7, "face's_protons_left_in_the_cell": {"O–H": 3}, "energy_of_adding_the_first_eV": {"r²SCAN+rVV10": 0.14, "rev-vdW-DF2": 0.19, "optB88-vdW": 0.05, "HSE06-D3(BJ)": -0.06, "ωB97M-V": 0.06, "spread": "0.25 eV (179%)"}, "loss_by_heat": {"equation": "C₆H₆N* + H* → aniline", "doubts": ["Some of these results are doubtful; see the notes after them."], "note": "In r²SCAN+rVV10 its top is crossed far faster than this, and the rate is set by the escape of what leaves.", "reaction_energy_with_the_by_product_adsorbed_eV": {"r²SCAN+rVV10": -0.53, "rev-vdW-DF2": -0.49, "optB88-vdW": -0.52, "HSE06-D3(BJ)": -0.57, "ωB97M-V": -0.64, "spread": "0.15 eV (28%)"}, "reaction_energy_with_the_by_product_in_the_gas_eV": {"r²SCAN+rVV10": 1.11, "rev-vdW-DF2": 1.03, "optB88-vdW": 1.32, "HSE06-D3(BJ)": 1.11, "ωB97M-V": 1.23, "spread": "0.29 eV (26%)"}, "vibrations": "calculated", "log10_rate_per_molecule_per_second": {"r²SCAN+rVV10": [0.8, 4.2, 6.6], "rev-vdW-DF2": [2.2, 5.4, 7.5], "optB88-vdW": [-1.5, 2.4, 5.0], "HSE06-D3(BJ)": [0.4, 3.9, 6.3], "ωB97M-V": [-1.8, 2.1, 4.8], "spread": [4.0, 3.3, 2.7]}, "notes_on_the_results": {"doubts": ["The layer is crowded, in that its weakest molecule gains 0.3 eV less than a lone one in r²SCAN+rVV10. Any one molecule's loss can relieve that, so a fast loss may only thin the layer."]}}, "loss_by_H₂": {"equation": "C₆H₆N* + H₂ → aniline + H*", "doubts": ["Some of these results are doubtful; see the notes after them."], "reaction_energy_with_the_by_product_in_the_gas_eV": {"r²SCAN+rVV10": 1.55, "rev-vdW-DF2": 1.4, "optB88-vdW": 1.68, "HSE06-D3(BJ)": 1.52, "ωB97M-V": 1.68, "spread": "0.28 eV (18%)"}, "vibrations": "calculated", "log10_rate_per_molecule_per_second": {"r²SCAN+rVV10": [-16.8, -12.8, -10.2], "rev-vdW-DF2": [-12.7, -10.0], "optB88-vdW": [-16.9, -12.9, -10.2], "HSE06-D3(BJ)": [-17.0, -13.0, -10.3], "ωB97M-V": [-18.5, -14.3, -11.4]}, "notes_on_the_results": {"doubts": ["The layer is crowded, in that its weakest molecule gains 0.3 eV less than a lone one in r²SCAN+rVV10. Any one molecule's loss can relieve that, so a fast loss may only thin the layer."]}}, "notes_on_the_results": {"doubts": ["At 200 °C, with the inhibitor at 100 Pa and what it gives off at 0.1 Pa, this layer's free energy is about 1.2 eV a cell above that of the clean face, by r²SCAN+rVV10 and a lone molecule's thermal terms. So it would fill only with more of the inhibitor, or less of that gas."]}}}, "precursor_on_a_full_layer": {"Ru(0001)": {"not_searched": ["No further reaction was searched, since in the learned potential the precursor reacts freely with the face itself."], "whole_molecule": {"held_by": "bonding of its C to the face's Ru, bonding of its Ru to the face's Ru, bonding of its O to the face's Ru and hydrogen bonding of its O to an inhibitor's H", "shortest_distances_Å": {"its C to the face's Ru": 1.94}, "height_of_its_Ru_above_the_undisturbed_layer's_highest_heavy_atom_Å": 0.1, "bader_charge_of_the_bound_molecule_e": -1.5, "binding_energy_eV": {"r²SCAN+rVV10": -3.82, "rev-vdW-DF2": -3.33, "optB88-vdW": -3.19, "spread": "0.63 eV (16%)"}, "vibrations": "estimated", "desorption": {"log10_prefactor_per_second_at_250_C": 20.4, "log10_rate_constant_per_second": {"r²SCAN+rVV10": [-24.7, -16.1, -10.2], "rev-vdW-DF2": [-18.9, -11.3, -6.3], "optB88-vdW": [-17.1, -9.9, -5.1], "spread": [6.2, 5.1]}}}, "fastest_reaction_by_r²SCAN+rVV10_at_250_C": {"equation": "Ru(tmm)(CO)₃ → Ru(tmm)(CO)₂* + CO*", "doubts": ["Some of these results are doubtful; see the notes after them."], "sort": "scission of its Ru–CO bond", "lengths_at_its_top_Å": {"Ru–C, parting": 2.75}, "reaction_energy_eV": {"r²SCAN+rVV10": -4.05, "rev-vdW-DF2": -3.57, "optB88-vdW": -3.37, "spread": "0.68 eV (17%)"}, "vibrations": "estimated", "log10_prefactor_per_second_at_250_C": 12.9, "notes_on_the_results": {"doubts": ["By r²SCAN+rVV10 at 250 °C its product mostly falls back, so its rate rests on the assumed further step, and would be higher if that is quicker."]}}}, "Al₂O₃": {"note": "These take the layer as given, though r²SCAN+rVV10 doesn't show it to stay at 150 or 250 or 350 °C.", "cell": "1.11 nm², with 166 atoms in the slab and its layer, 1×1 k-points and a cutoff of 540 eV", "whole_molecule": {"held_by": "no bond or hydrogen bond, going by distances", "shortest_distances_Å": {"its C to an inhibitor's H": 2.68}, "height_of_its_Ru_above_the_undisturbed_layer's_highest_heavy_atom_Å": 3.1, "bader_charge_of_the_bound_molecule_e": -0.02, "binding_energy_eV": {"r²SCAN+rVV10": -0.47, "rev-vdW-DF2": -0.42, "optB88-vdW": -0.62, "HSE06-D3(BJ)": -0.5, "ωB97M-V": -0.53, "spread": "0.20 eV (43%)"}, "vibrations": "estimated", "desorption": {"log10_rate_constant_per_second": {"r²SCAN+rVV10": ["at once", "at once", "at once"], "rev-vdW-DF2": ["at once", "at once", "at once"], "optB88-vdW": [12.7, "at once"], "HSE06-D3(BJ)": [12.9, "at once", "at once"], "ωB97M-V": [12.6, "at once", "at once"]}}}}}, "precursor_on_a_layer_with_one_molecule_missing": {"Ru(0001)": {"not_searched": ["No further reaction was searched, since in the learned potential the precursor reacts freely with the face itself."], "whole_molecule": {"held_by": "bonding of its C to the face's Ru, bonding of its Ru to the face's Ru and bonding of its O to the face's Ru", "shortest_distances_Å": {"its C to the face's Ru": 1.94}, "height_of_its_Ru_above_the_undisturbed_layer's_highest_heavy_atom_Å": 0.1, "bader_charge_of_the_bound_molecule_e": -1.24, "binding_energy_eV": {"r²SCAN+rVV10": -4.12, "rev-vdW-DF2": -3.48, "optB88-vdW": -3.31, "spread": "0.81 eV (20%)"}, "vibrations": "estimated", "desorption": {"log10_prefactor_per_second_at_250_C": 18.9, "log10_rate_constant_per_second": {"r²SCAN+rVV10": [-30.0, -20.6, -14.3], "rev-vdW-DF2": [-22.3, -14.4, -9.1], "optB88-vdW": [-20.3, -12.8, -7.7], "spread": [9.7, 7.8, 6.6]}}}, "fastest_reaction_by_r²SCAN+rVV10_at_250_C": {"equation": "Ru(tmm)(CO)₃ → Ru(tmm)(CO)₂* + CO*", "doubts": ["Some of these results are doubtful; see the notes after them."], "sort": "scission of its Ru–CO bond", "lengths_at_its_top_Å": {"Ru–C, parting": 2.36}, "reaction_energy_eV": {"r²SCAN+rVV10": -4.14, "rev-vdW-DF2": -3.57, "optB88-vdW": -3.38, "spread": "0.76 eV (18%)"}, "vibrations": "estimated", "log10_prefactor_per_second_at_250_C": 12.9, "notes_on_the_results": {"doubts": ["By r²SCAN+rVV10 at 250 °C its product mostly falls back, so its rate rests on the assumed further step, and would be higher if that is quicker, as when its parts move apart on the metal or one of them desorbs."]}}}, "Al₂O₃": {"note": "These take the layer as given, though r²SCAN+rVV10 doesn't show it to stay at 150 or 250 or 350 °C.", "cell": "1.11 nm², with 155 atoms in the slab and its layer, 1×1 k-points and a cutoff of 540 eV", "whole_molecule": {"held_by": "no bond or hydrogen bond, going by distances", "shortest_distances_Å": {"its O to an inhibitor's H": 2.32}, "height_of_its_Ru_above_the_undisturbed_layer's_highest_heavy_atom_Å": 2.0, "bader_charge_of_the_bound_molecule_e": -0.02, "binding_energy_eV": {"r²SCAN+rVV10": -0.52, "rev-vdW-DF2": -0.43, "optB88-vdW": -0.67, "HSE06-D3(BJ)": -0.54, "ωB97M-V": -0.56, "spread": "0.24 eV (46%)"}, "vibrations": "estimated", "desorption": {"log10_rate_constant_per_second": {"r²SCAN+rVV10": [12.6, "at once", "at once"], "rev-vdW-DF2": ["at once", "at once", "at once"], "optB88-vdW": [10.8, 12.2, 13.0], "HSE06-D3(BJ)": [12.5, "at once", "at once"], "ωB97M-V": [12.2, "at once", "at once"]}}}, "fastest_reaction_by_r²SCAN+rVV10_at_250_C": {"equation": "[C₆H₆N]* + Ru(tmm)(CO)₃ → [C₆H₆N]Ru(tmm)(CO)₂* + CO, where the inhibitor's group is in square brackets", "sort": "an attack at a lone pair of the inhibitor's N", "lengths_at_its_top_Å": {"Ru–C, parting": 2.78, "Ru–N, forming": 3.77}, "reaction_energy_with_the_by_product_in_the_gas_eV": {"r²SCAN+rVV10": 1.08, "rev-vdW-DF2": 1.26, "optB88-vdW": 0.91, "HSE06-D3(BJ)": 1.07, "ωB97M-V": 0.67, "spread": "0.59 eV (55%)"}, "desorption_barrier_of_the_by_product_eV": {"r²SCAN+rVV10": 0.15, "rev-vdW-DF2": 0.12, "optB88-vdW": 0.19, "HSE06-D3(BJ)": 0.15, "ωB97M-V": 0.16, "spread": "0.07 eV (47%)"}, "vibrations": "estimated", "log10_prefactor_per_second_at_250_C": 12.8}}}, "comparison": {"about": "These are calculated steps on ideal slabs, and no forecast of whether or where a film grows, even where the methods agree. A rule that we built on such steps called 22 of 50 published cases of selective deposition rightly (44%), where always saying “no selectivity” gets 25. What follows comes from the same states as the rates above. The precursor's uptake is how often an empty site gains it for at least a second. Where the bound molecule stays that long, every collision is assumed to count, less any that a calculated saddle before that state turns back. Otherwise it's the collisions times the chance of its likeliest reaction that leaves its central atom there. It has a range where a product can fall back or carry that atom off, or where the whole molecule, if it ignored its neighbours, would fill most sites but leaves within a second, as the further step that uses that state up takes a second or no time. Where r²SCAN+rVV10 has a by-product leave within that second, its calculated exit is the further step, and gives no range. By our own criterion the inhibitor stays where a lone molecule takes the layer's form within 100 s at 100 Pa, and then can't return to the gas within a second. A form that loses an H to a metal, or an acidic one to a bare metallic nitride's N or a metal's adsorbed O (whose hop to the metal is assumed), stays instead unless it's over 0.2 eV uphill in free energy, with that H adsorbed or gone as H₂ at 0.1 Pa, and always where we lack the H's energy. The layer is then taken to be complete, unless heat removes one of its molecules, or takes one over the top of a scission on a metal (other than a β hydrogen's), within a second, which may only thin it, and the precursor then has no rate. Nor has it where a form that wouldn't last crosses such a top, or loses one of two fragments other than H, sooner than it returns to the gas. Otherwise, where no form stays the surface is taken to be clean, though a few molecules may still break there, and where only another form does, whose layer wasn't calculated, the precursor has no rate. A layer is full by our own cut-off on what a further molecule gains, and a missing molecule's site is as it was before the inhibitor came. Further bonds, cross-links and reactions of a molecule's leftover ligands are left out, and only a few sorts of loss were searched. A form that has given off a by-product is assumed not to return, though on a hydroxylated oxide it might, by taking a neighbouring OH's proton.", "the_inhibitor's_fate": {"Ru(0001)": {"note": "These leave out its decomposition, which has no calculated rate.", "r²SCAN+rVV10": ["stays unless it decomposes", "stays unless it decomposes", "stays unless it decomposes"], "rev-vdW-DF2": ["stays unless it decomposes", "stays unless it decomposes", "stays unless it decomposes"], "optB88-vdW": ["stays unless it decomposes", "stays unless it decomposes", "stays unless it decomposes"]}, "Al₂O₃": {"r²SCAN+rVV10": ["reacts too slowly to stay", "thins or decomposes", "thins or decomposes"], "rev-vdW-DF2": ["reacts too slowly to stay", "reacts too slowly to stay", "reacts too slowly to stay"], "optB88-vdW": ["reacts too slowly to stay", "thins or decomposes", "thins or decomposes"], "HSE06-D3(BJ)": ["reacts too slowly to stay", "thins or decomposes", "thins or decomposes"], "ωB97M-V": ["reacts too slowly to stay", "reacts too slowly to stay", "thins or decomposes"]}}, "log10_of_the_precursor's_uptake_on_Ru(0001)_over_that_on_Al₂O₃": {"without the inhibitor": {"r²SCAN+rVV10": ["8.6 to 10.9", "8.0 to 10.0", "7.6 to 10.6"], "rev-vdW-DF2": ["9.8 to 13.6", "9.0 to 12.2", "8.5 to 12.0"], "optB88-vdW": ["6.6 to 9.9", "6.4 to 9.1", "6.3 to 9.5"], "spread": [3.7, 3.1, 2.5]}}, "at_250_C": {"the inhibitor": "By r²SCAN+rVV10, on Ru(0001) the inhibitor stays unless it decomposes, and on Al₂O₃ it thins or decomposes. On Ru(0001) one more molecule would still lower the free energy, by about 0.2 eV, so a real layer may be denser, and may block better. On Ru(0001) no rate is given for the layer's loss by heat. On Al₂O₃ heat removes a better-held molecule of the layer in about 10^-4 s (C₆H₆N* + H* → aniline, +1.1 eV). What that leaves can differ from the calculated gap. By rev-vdW-DF2 and ωB97M-V, on Al₂O₃ it reacts too slowly to stay. The film's own surface is like Ru(0001), so in this model further doses of the inhibitor would fare on the film as they do there.", "without the inhibitor": "By r²SCAN+rVV10, on Ru(0001) the precursor binds by 4.2 eV and stays, and is assumed to be taken up at every collision, which is an upper limit, as any barrier on its way in is left out. On Ru(0001) its bound state already has a bond far longer than in the gas, and so is partly reacted. On Al₂O₃ the precursor is taken up by reacting (O–H* + Ru(tmm)(CO)₃ → O–Ru(CO)₃(tmm·H)* (one of its paths)), at about 10^-6 s⁻¹, or at about 10^-4 s⁻¹ if the product of another path (O–H* + Ru(tmm)(CO)₃ → O–Ru(CO)₃(tmm·H)* (one of its paths)), which can fall back, is used up at once. Its calculated uptake is at least tenfold faster on Ru(0001) by all 3 methods."}}, "run_times": {"about": "Measured hours of all the calculations that this pair draws on, most of which other records share. A card is a GPU.", "programs": ["dft", "dft", "PET-MAD-S 1.6.0", "simple-dftd3 1.7"], "r²SCAN+rVV10": {"core_hours": 1140.04, "card_hours": 0.16}, "rev-vdW-DF2": {"core_hours": 150.05}, "optB88-vdW": {"core_hours": 156.58}, "HSE06-D3(BJ)": {"core_hours": 2.44, "card_hours": 0.21}, "ωB97M-V": {"core_hours": 7.46, "card_hours": 0.38}, "searches, and other runs": {"core_hours": 659.11, "card_hours": 0.29}}}